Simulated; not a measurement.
{"material": "amorphous SiO₂/largely crystalline HfO₂ with an oxide layer of 50% Ra and 50% Zr, at 10.9×10¹⁴ cations/cm²", "family": "thinner and thicker dipole layers between amorphous silica and largely crystalline hafnia", "design": {"dopant": "Ra", "codopant": "Zr", "share": 50, "cations": 12}, "added_cations_1e14_per_cm2": {"Ra": 5.44, "Zr": 5.44}, "method": "Learned potentials made this structure. NEP89 quenched the two films, and PET-MAD relaxed them, and then, with every mass set to 25 u, melted the middle of the stack at 5000 K, held it at 3200 K for 4.5 ps, cooled it to 1400 K in 9 ps and then to 100 K, and relaxed it. r²SCAN at 500 eV (PAW, Γ point, dipole correction) then relaxed it for up to 12 steps, towards 0.12 eV/Å. Atoms tagged 0 stayed where the potentials put them, and those tagged 2 moved as one body. The undoped stacks' and crystalline oxides' values were calculated beforehand in the DFT code, with the same PAW files. A threshold shift is the vacuum step of a blank, which is the same stack with a layer of HfO₂, less this stack's. The blank's layer has as many cations as this one. What HSE06 adds to the blank is taken from a blank with eight. No cell was tested for whether bonds still join the silica to the hafnia.", "check_against_measurements": "At this dose the method failed its check. With La, Al and Y, mean shifts from the blank were 0.37 V off, where predicting no shift gives 0.29, though the three came out in the measured order. From the stack with no layer, which wasn't the check's zero, they were 0.20 V off. The measured values were interpolated or scaled from other doses, and the other elements and quantities are unchecked at this one. No measured shift was compared for Ra. No measured shift was compared for Zr.", "limits": "There is no silicon channel, gate metal or fixed charge, and the layer was put at the interface by hand. The potentials have no explicit long-range electrostatics. PET-MAD's energies favour large dipoles more than r²SCAN's do, so it probably exaggerates differences between layers. The slab's free faces can set its gap. The melt's height is fixed by an assumed volume for each oxide, which the added thickness mostly repeats.", "note": "This is one small glass. Its step scatters from glass to glass by 0.6 to 1.2 V, depending on the layer, so only the mean of many is a prediction. A state's shares are as the DFT code divides it among the atoms, and another division would give other shares.", "zero_of_the_shifts": "The blank only adds HfO₂ to HfO₂, which should shift nothing, yet its vacuum step lies 0.41 ± 0.05 V from that of the stack with no layer, for an unknown cause. So the zero of these shifts is unsure by about that much, and those from the blank were mostly more negative than the measured ones.", "threshold_shift_of_all_cells_V": {"mean": -0.946, "standard_error": 0.072, "cells": 127, "mean_from_the_stack_with_no_layer": -0.534}, "r2SCAN": {"vacuum_step_hafnia_less_silica_eV": -1.385, "slab_gap_eV": 3.85, "highest_filled_state_shares": {"Si": 0.04, "O": 0.91, "Hf": 0.0, "Zr": 0.0, "Ra": 0.05}, "lowest_empty_state_shares": {"Si": 0.01, "O": 0.41, "Hf": 0.32, "Zr": 0.25, "Ra": 0.01}, "threshold_shift_V": 0.02, "largest_force_left_eV_per_angstrom": 0.106, "dopants": {"Ra": {"effective_coordination_number": 6.07, "oxygen_bond_angstrom": 2.779, "share_of_its_oxygens_on_Si": 0.48, "share_of_its_oxygens_on_Hf": 0.35}, "Zr": {"effective_coordination_number": 5.08, "oxygen_bond_angstrom": 2.077, "share_of_its_oxygens_on_Si": 0.36, "share_of_its_oxygens_on_Hf": 0.36}}, "Si_O_Si_bridges": 42, "oxygens_on_one_Si": 12, "O_O_bonds": 0}, "structure_from_the_learned_potentials": {"cell_angstrom": [10.5, 10.5, 31.0], "elements": "Si O O O O Si Si O O O Si O Si O O Si Si O Si Si O O O O O O O Si O O Si O O O O O O O Si O Si Si O O Si O Si O O O O Si O O O O Si O O O Si O O Si O O Si O O Si Si Si O O O O Hf O O Hf Hf O O O O O Hf O O O O O Hf O O O Hf O O O O O O Hf O O Hf Hf Hf O O O O O Hf O O Hf Hf Hf O O Hf O O Hf O O O O Hf Hf O O Hf O Hf O Hf Hf O Hf Hf O Zr O O Zr O O O O Ra O Zr Zr Ra O O O O Zr O O Zr O O Ra Ra O Ra O O Ra", "tags": "111110100100100011010101010011010011110010011010100100100001111001011011112111211211121112121122212211112122121221111112222221212122112222122222111111111111111111111111111111", "positions_angstrom": [[5.661, 8.034, 13.37], [6.89, 8.012, 12.31], [2.165, 6.165, 12.646], [7.679, 10.257, 11.287], [3.05, 1.993, 16.507], [1.683, 9.349, 5.922], [9.174, 6.858, 9.574], [3.358, 4.165, 8.518], [4.925, 0.256, 5.68], [8.359, 8.07, 10.209], [9.61, 0.079, 6.107], [5.833, 0.377, 8.147], [3.297, 1.755, 11.482], [0.012, 7.313, 8.799], [5.95, 8.423, 5.351], [5.747, 9.278, 8.417], [8.614, 2.669, 9.92], [4.532, 0.917, 12.177], [7.364, 8.308, 6.195], [4.657, 0.522, 13.741], [2.105, 6.207, 7.766], [0.209, 4.166, 12.311], [8.967, 1.576, 5.929], [8.84, 0.703, 13.403], [4.511, 8.769, 7.471], [5.789, 8.904, 9.997], [7.072, 8.589, 7.778], [4.584, 9.181, 5.877], [9.444, 1.512, 10.814], [7.466, 3.244, 10.829], [1.116, 0.447, 8.228], [3.086, 3.175, 12.212], [8.209, 4.13, 6.619], [3.106, 8.949, 5.199], [0.958, 0.416, 15.896], [10.36, 9.75, 11.797], [6.265, 7.173, 14.65], [6.288, 4.592, 15.285], [8.014, 2.541, 6.851], [8.266, 6.064, 8.519], [2.116, 1.327, 15.284], [0.682, 6.831, 7.394], [0.907, 7.991, 6.316], [2.025, 0.764, 11.793], [7.132, 8.812, 10.906], [1.533, 2.036, 8.212], [9.089, 0.34, 11.867], [8.243, 2.182, 8.423], [1.482, 4.981, 10.056], [2.145, 10.183, 7.234], [6.48, 2.259, 6.443], [1.382, 9.928, 11.177], [10.131, 0.107, 7.664], [10.202, 5.732, 6.738], [5.518, 1.682, 14.476], [7.892, 6.78, 6.026], [8.597, 5.654, 6.969], [3.987, 2.076, 7.252], [8.492, 9.428, 5.787], [9.673, 6.039, 10.899], [0.096, 4.662, 10.773], [3.427, 6.515, 10.183], [9.835, 3.737, 9.712], [5.31, 1.259, 6.884], [0.48, 10.253, 5.228], [3.523, 1.922, 9.889], [3.064, 2.584, 8.451], [1.271, 10.166, 9.615], [2.178, 8.544, 11.533], [2.675, 5.5, 9.086], [3.037, 7.126, 11.682], [7.19, 5.934, 15.278], [7.353, 9.057, 18.225], [3.631, 8.036, 21.935], [1.925, 9.394, 23.987], [7.117, 8.087, 21.839], [7.171, 9.514, 20.315], [2.848, 2.504, 19.644], [8.923, 9.394, 23.985], [3.585, 9.504, 20.42], [1.934, 6.823, 21.629], [3.675, 9.068, 25.8], [1.962, 8.206, 20.07], [9.05, 3.102, 16.446], [8.944, 0.376, 20.138], [1.92, 1.421, 23.785], [10.428, 4.664, 19.957], [0.071, 5.526, 21.909], [3.69, 5.525, 22.102], [5.424, 4.142, 23.986], [5.436, 0.44, 20.048], [8.925, 4.146, 23.989], [5.37, 6.973, 21.725], [8.923, 8.308, 20.158], [3.674, 1.375, 25.74], [0.173, 6.627, 25.75], [3.676, 0.007, 24.269], [3.72, 2.878, 21.979], [7.174, 6.626, 25.745], [1.925, 4.146, 23.984], [5.336, 8.363, 20.093], [7.146, 0.292, 22.048], [3.738, 0.293, 22.059], [5.495, 1.656, 21.716], [0.177, 3.816, 25.799], [5.43, 5.56, 20.152], [5.424, 7.922, 25.376], [0.173, 0.009, 24.27], [7.141, 4.265, 20.579], [7.173, 3.816, 25.801], [0.742, 4.047, 17.996], [0.173, 9.07, 25.799], [8.922, 1.422, 23.789], [5.504, 3.004, 20.037], [3.754, 4.213, 20.447], [8.817, 3.218, 19.934], [0.13, 0.387, 22.143], [9.028, 1.74, 21.596], [8.873, 6.955, 21.73], [8.923, 7.922, 25.376], [8.925, 6.673, 23.791], [3.675, 6.626, 25.748], [5.423, 2.67, 25.375], [5.422, 1.421, 23.789], [0.174, 1.376, 25.742], [2.013, 1.69, 21.644], [7.172, 9.067, 25.8], [8.596, 5.685, 20.165], [5.422, 6.669, 23.792], [5.817, 1.803, 17.164], [8.924, 2.671, 25.375], [1.923, 7.923, 25.379], [1.984, 5.289, 20.16], [7.24, 2.824, 21.964], [0.174, 5.261, 24.276], [5.425, 9.392, 23.983], [3.675, 5.26, 24.274], [7.175, 1.375, 25.746], [0.193, 9.447, 20.522], [7.175, 5.258, 24.274], [1.923, 6.673, 23.794], [1.924, 2.671, 25.371], [7.175, 0.009, 24.272], [3.674, 3.817, 25.799], [2.413, 4.651, 16.883], [4.384, 7.47, 12.579], [5.402, 9.549, 13.932], [1.972, 4.207, 13.515], [3.198, 0.357, 14.461], [1.452, 2.484, 14.401], [0.02, 9.305, 18.441], [10.05, 6.156, 18.205], [7.931, 0.292, 15.902], [0.2, 8.027, 21.953], [4.37, 1.564, 18.503], [4.974, 3.16, 15.892], [10.097, 7.513, 13.494], [7.722, 6.235, 16.799], [8.597, 5.616, 14.546], [0.398, 2.832, 21.158], [1.811, 0.229, 20.279], [9.687, 4.892, 16.532], [7.109, 5.537, 22.181], [2.937, 6.419, 17.25], [9.081, 7.949, 17.904], [0.854, 5.142, 15.378], [3.627, 10.18, 18.394], [8.117, 3.266, 13.197], [1.919, 8.717, 16.784], [4.234, 3.966, 17.703], [0.214, 1.568, 18.136], [9.551, 8.376, 16.033], [3.425, 4.298, 15.06], [5.37, 6.977, 17.881]]}, "structure_after_r2SCAN": {"cell_angstrom": [10.5, 10.5, 31.0], "elements": "Si O O O O Si Si O O O Si O Si O O Si Si O Si Si O O O O O O O Si O O Si O O O O O O O Si O Si Si O O Si O Si O O O O Si O O O O Si O O O Si O O Si O O Si O O Si Si Si O O O O Hf O O Hf Hf O O O O O Hf O O O O O Hf O O O Hf O O O O O O Hf O O Hf Hf Hf O O O O O Hf O O Hf Hf Hf O O Hf O O Hf O O O O Hf Hf O O Hf O Hf O Hf Hf O Hf Hf O Zr O O Zr O O O O Ra O Zr Zr Ra O O O O Zr O O Zr O O Ra Ra O Ra O O Ra", "tags": "111110100100100011010101010011010011110010011010100100100001111001011011112111211211121112121122212211112122121221111112222221212122112222122222111111111111111111111111111111", "positions_angstrom": [[5.613, 8.076, 13.311], [6.852, 7.987, 12.271], [2.143, 6.16, 12.595], [7.648, 10.26, 11.28], [2.942, 1.98, 16.382], [1.683, 9.349, 5.922], [9.165, 6.874, 9.565], [3.358, 4.165, 8.518], [4.925, 0.256, 5.68], [8.359, 8.091, 10.188], [9.61, 0.079, 6.107], [5.833, 0.377, 8.147], [3.276, 1.736, 11.435], [0.012, 7.313, 8.799], [5.95, 8.423, 5.351], [5.747, 9.278, 8.417], [8.578, 2.702, 9.91], [4.506, 0.871, 12.092], [7.364, 8.308, 6.195], [4.622, 0.535, 13.669], [2.105, 6.207, 7.766], [0.151, 4.152, 12.256], [8.967, 1.576, 5.929], [8.757, 0.78, 13.374], [4.511, 8.769, 7.471], [5.776, 8.894, 9.987], [7.072, 8.589, 7.778], [4.584, 9.181, 5.877], [9.384, 1.55, 10.807], [7.394, 3.316, 10.73], [1.116, 0.447, 8.228], [3.093, 3.172, 12.125], [8.209, 4.13, 6.619], [3.106, 8.949, 5.199], [0.88, 0.382, 15.752], [10.305, 9.788, 11.805], [6.089, 7.2, 14.61], [6.136, 4.626, 15.142], [8.014, 2.541, 6.851], [8.266, 6.064, 8.519], [2.053, 1.266, 15.163], [0.682, 6.831, 7.394], [0.907, 7.991, 6.316], [1.991, 0.771, 11.756], [7.125, 8.816, 10.892], [1.533, 2.036, 8.212], [9.041, 0.385, 11.869], [8.243, 2.182, 8.423], [1.467, 4.979, 10.036], [2.145, 10.183, 7.234], [6.48, 2.259, 6.443], [1.313, 9.94, 11.172], [10.131, 0.107, 7.664], [10.202, 5.732, 6.738], [5.444, 1.736, 14.376], [7.892, 6.78, 6.026], [8.597, 5.654, 6.969], [3.987, 2.076, 7.252], [8.492, 9.428, 5.787], [9.663, 6.043, 10.872], [0.066, 4.655, 10.734], [3.409, 6.538, 10.165], [9.814, 3.746, 9.661], [5.31, 1.259, 6.884], [0.48, 10.253, 5.228], [3.526, 1.88, 9.848], [3.064, 2.584, 8.451], [1.239, 10.153, 9.602], [2.075, 8.534, 11.513], [2.675, 5.5, 9.086], [2.984, 7.153, 11.65], [7.039, 5.965, 15.195], [7.097, 9.081, 18.029], [3.371, 8.043, 21.693], [1.671, 9.429, 23.726], [6.868, 8.096, 21.624], [6.91, 9.528, 20.094], [2.625, 2.485, 19.425], [8.67, 9.429, 23.725], [3.328, 9.502, 20.185], [1.684, 6.826, 21.368], [3.421, 9.103, 25.539], [1.699, 8.208, 19.827], [8.812, 3.164, 16.209], [8.678, 0.396, 19.913], [1.667, 1.457, 23.525], [10.195, 4.677, 19.687], [-0.167, 5.533, 21.674], [3.457, 5.541, 21.842], [5.17, 4.178, 23.725], [5.182, 0.446, 19.835], [8.671, 4.181, 23.728], [5.127, 6.979, 21.447], [8.66, 8.325, 19.958], [3.42, 1.41, 25.479], [-0.081, 6.662, 25.489], [3.422, 0.042, 24.008], [3.472, 2.913, 21.732], [6.921, 6.661, 25.484], [1.672, 4.181, 23.723], [5.093, 8.381, 19.891], [6.885, 0.314, 21.821], [3.481, 0.314, 21.813], [5.254, 1.687, 21.463], [-0.077, 3.851, 25.538], [5.198, 5.592, 19.88], [5.17, 7.957, 25.115], [-0.081, 0.044, 24.009], [6.904, 4.279, 20.308], [6.919, 3.852, 25.54], [0.5, 4.025, 17.783], [-0.08, 9.105, 25.538], [8.668, 1.458, 23.528], [5.272, 3.016, 19.821], [3.54, 4.233, 20.168], [8.579, 3.232, 19.677], [-0.119, 0.409, 21.896], [8.794, 1.773, 21.326], [8.622, 6.962, 21.475], [8.67, 7.958, 25.115], [8.672, 6.709, 23.531], [3.422, 6.661, 25.487], [5.17, 2.706, 25.114], [5.168, 1.456, 23.528], [-0.08, 1.411, 25.481], [1.781, 1.715, 21.358], [6.918, 9.102, 25.539], [8.368, 5.698, 19.916], [5.168, 6.704, 23.531], [5.66, 1.82, 17.065], [8.67, 2.706, 25.114], [1.669, 7.958, 25.118], [1.751, 5.284, 19.92], [7.008, 2.849, 21.706], [-0.079, 5.296, 24.016], [5.171, 9.428, 23.723], [3.421, 5.295, 24.013], [6.921, 1.41, 25.485], [-0.064, 9.452, 20.283], [6.921, 5.293, 24.013], [1.669, 6.709, 23.534], [1.67, 2.706, 25.111], [6.922, 0.044, 24.011], [3.42, 3.852, 25.538], [2.224, 4.609, 16.738], [4.306, 7.578, 12.532], [5.442, 9.605, 13.874], [1.904, 4.169, 13.414], [3.174, 0.31, 14.379], [1.447, 2.427, 14.248], [-0.287, 9.322, 18.24], [9.882, 6.178, 18.014], [7.675, 0.314, 15.737], [-0.044, 8.03, 21.713], [4.117, 1.515, 18.263], [4.865, 3.213, 15.801], [10.128, 7.385, 13.351], [7.493, 6.226, 16.736], [8.436, 5.675, 14.448], [0.157, 2.836, 20.894], [1.563, 0.228, 20.022], [9.532, 4.908, 16.335], [6.864, 5.547, 21.923], [2.701, 6.361, 17.115], [8.799, 7.93, 17.702], [0.722, 5.104, 15.188], [3.445, 10.09, 18.156], [7.877, 3.288, 13.169], [1.602, 8.615, 16.675], [4.049, 3.979, 17.582], [-0.066, 1.533, 17.912], [9.287, 8.298, 15.855], [3.316, 4.301, 14.956], [5.08, 7.174, 17.588]]}, "run_times": ["melt and quench of 2 cells with the learned potential PET-MAD, 64 runs (174 atoms): 2,303 to 6,166 s each on 4 vCPUs (AMD EPYC, Intel Xeon).", "r²SCAN relaxation, 127 runs (174 atoms): 258 to 2,136 s each on 16 vCPUs (AMD EPYC, Intel Xeon).", "HSE06 single point, 4 runs (174 atoms): 678 to 1,135 s each on 16 vCPUs (AMD EPYC)."]}